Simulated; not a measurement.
{"fragment": "NbBr5", "formula": "NbBr5", "covered_by": "Nb*, 26 in the cell, or 16.9 a nm²", "face": "NbSi₂(10-12)", "about": "Part of a network of reactions for the thermal atomic layer deposition of NbSi2 on itself. The slab was cut from the crystal at rev-vdW-DF2's lattice (a = 4.810, c = 6.607 Å), and is 7.6 Å thick, with its lowest 52% of atoms held and Si outermost. In rev-vdW-DF2 it had the lowest surface energy, by only 1 to 3%, of 24 endings of 6 low-index faces that aren't polar, each in its smallest cell, at chemical potentials midway between those of the film's equilibria with its two neighbouring solids. In rev-vdW-DF2's tests of this slab with Cl, CO and an adatom, a finer k-mesh than the energies' moved an energy of adsorption by up to 0.006 eV (0.5%), a wider cell (where the site was the same) by 0.01 eV (1.0%), and more held layers by 0.03 eV (2.5%), where the percentages are of those energies' mean size.", "method": "Plane-wave PAW DFT in our DFT code. rev-vdW-DF2 made the structures and vibrations, from starts that learned potentials proposed, and r²SCAN+rVV10, optB88-vdW and RPBE are single points on those structures. optB88-vdW is close kin to rev-vdW-DF2, so their agreement shows little. RPBE has no dispersion, so it binds large fragments too weakly, to the slab and to each other. A star marks what is adsorbed. Energies are electronic, with no zero-point energy unless they say so. PET-MAD ran with D3 dispersion. The slab is Nb27Si60, with its lowest 45 atoms held, in a cell of 1.53 nm² by 27.5 Å, with a dipole correction. Its k-mesh is 2×2 shifted for structures and 3×3 shifted for energies, which are extrapolated from a Gaussian smearing of 0.2 eV. Each energy had a search for lower electronic states. rev-vdW-DF2's also tested for a magnet, and the other methods have spin only where it found one. In a bond or a structure the slab's atoms are marked (s) and the layer's (l), and z is from the slab's highest atom under the layer alone. Atoms count as bonded within 1.22 times the sum of their covalent radii plus 0.1 Å, and hollows of different stacking aren't told apart. Wavenumbers are with the slab held still, so by the reduced mass the stretch of a bond to one of its atoms is too low, by up to about half where that atom is much the lighter. The layer is held still too, so the stretch of a heavy atom's bond to one of its light atoms can be several times too low. The layer serves as the surface. Its atoms stay near their places in the lowest arrangement found in which all touch the slab, and none of the slab's moves by over about 1.8 Å. Each energy is taken against that layer alone. Whatever the equation names is added to the whole layer. Whether such a layer would form, or last at a process's temperature, isn't tested here.", "the_layer_alone_in_rev-vdW-DF2": {"copies_by_their_bonds": {"Nb to 1 Si": 9, "Nb to 1 Nb and 2 Si": 4, "Nb to 2 Nb and 5 Si": 3, "Nb to 1 Nb and 3 Si": 3, "Nb to 3 Nb and 4 Si": 3, "Nb to 2 Nb and 3 Si": 2, "Nb to 1 Nb and 1 Si": 1, "Nb to 2 Nb and 4 Si": 1}, "contacts_of_bonding_length_between_copies": {"Nb–Nb": 82}, "it_rebuilds_the_face": "It moves atoms of the slab by up to about 1.8 Å."}, "known_errors": ["Against 9 binding energies of H, O and small molecules on Ru, Rh and Ir, derived from measurements, the mean absolute error was 0.33 eV (29% of the mean size) in rev-vdW-DF2, 0.49 (43%) in r²SCAN+rVV10, 0.33 (29%) in optB88-vdW and 0.29 (25%) in RPBE. In rev-vdW-DF2, all of them were too strong. RPBE's error is mostly that of NH₃ and two alkanes, which it binds too weakly or not at all. In rev-vdW-DF2, 7 differences between them of over 0.2 eV (0.61 on average) were 25% off, and 100% had the right sign. So rev-vdW-DF2 missed our pass mark (0.2 eV and 25%, with differences under 50% off and 85% right in sign). Trends between faces are barely tested. No measured case had a halogen, a precursor or a large ligand, or was on Mo or a compound.", "In all 26 whole reactions that were checked against tabulated enthalpies (of metal halides, carbonyls and RuO₄), all four methods put the way from the gaseous precursor to the film too far uphill, by a mean 1.6 to 1.9 eV a molecule (47% to 57% of the mean size). Their spread doesn't show this error, and how it's shared among the steps is unknown.", "That check is of clean faces. Among spectators only two values were checked, water's binding among O on Ru and CO's barrier to burning among O on Rh (with 0.44 of a layer, against the measured 0.5), and the mean absolute error was 0.18 eV (20% of the mean size) in rev-vdW-DF2, 0.33 (37%) in r²SCAN+rVV10, 0.18 (21%) in optB88-vdW and 0.27 (30%) in RPBE. These are too few for a pass.", "A lower arrangement may exist. A fragment that is no step's reactant has seldom had such a start.", "Of 161 random states and tops on covered faces, a search twice as long from another seed found one lower by over 0.1 eV for 29 (18%), by 1.12 eV at most, and only a higher one for 25. It found one for 1 of the 2 that had none.", "In 14 random cases with no spin in the narrower cells, VASP's r²SCAN+rVV10 gave the saddles' heights over their two ends within 0.008 eV of this program's on average (1.0% of their mean size), and 0.04 eV at worst."], "search": "The learned potential PET-MAD relaxed 112 starts, and then 96 changes to the lowest. The starts brought the free molecule down onto the layer, and as that could bond its centre to the surface, 72 more were docked. Another learned potential relaxed the lowest again, with more starts. DFT relaxed 5 of the proposed structures.", "reaction": "NbBr5(g) → NbBr5*", "its_energy_eV": {"covered": {"rev-vdW-DF2": -6.65, "r²SCAN+rVV10": -7.3, "optB88-vdW": -6.68, "RPBE": -5.12, "range": "2.18 eV, 34% of their mean size (0.65 eV without RPBE)", "signs": "agree"}}, "in_rev-vdW-DF2": {"bonded": "Nb to 4 Nb; Br to 2 Nb (×2); Br to 1 Nb (×2)", "bonds_to_the_slab_Å": {"Nb1–Nb(l)": [2.64, 3.07, 3.11, 3.17], "Br2–Nb(l)": [2.69, 2.83], "Br3–Nb(l)": [2.61, 2.77], "Br5–Nb(l)": [2.57], "Br6–Nb(l)": [2.59]}, "own_bonds_Å": {"Nb1–Br2": 2.61, "Nb1–Br4": 2.56, "Nb1–Br5": 2.62, "Nb1–Br6": 2.65}, "bader_charge_e": -1.63, "bader_charges_e": {"Nb1": 1.12, "Br2": -0.57, "Br3": -0.58, "Br4": -0.54, "Br5": -0.53, "Br6": -0.53}, "work_function_eV": {"the_layer_alone": 4.13, "with_it": 5.04}, "wavenumbers_cm-1": "30 34 38 41 54 63 69 83 94 97 130 141 149 165 178 203 225 246", "structure_Å": "Nb1 0.00 0.00 4.20; Br2 0.90 -2.37 3.60; Br3 -2.88 -1.79 4.45; Br4 -0.10 -0.66 6.66; Br5 2.24 1.26 4.68; Br6 -1.87 1.83 4.62; Nb(l) -1.11 1.33 2.20; Nb(l) -1.42 -1.74 2.10; Nb(l) 1.64 1.78 2.24; Nb(l) 1.00 -0.93 1.34; Nb(l) -4.05 -2.75 2.33"}, "notes": ["So that value says nothing of the layer's effect, and isn't given."], "doubts": ["Some of these results are doubtful; see the notes after them."], "notes_on_the_results": {"doubts": ["NbBr5* moves distant atoms of the slab or the layer by up to 0.89 Å, so its energy may include a change of the face itself.", "In rev-vdW-DF2 4 of 5 starts of NbBr5* didn't stay as they were. The lowest of those became NbBr2* + 3 Br*, 4.37 eV below the given state, which may be short-lived.", "On PET-MAD 107 of 112 starts of NbBr5* broke up, so it may split as it lands. Its state is only the lowest that stayed whole.", "The layer itself may not last. In rev-vdW-DF2 a structure of it in which one of the slab's atoms left its site lay 1.15 eV lower, and was set aside."]}, "run_times": ["a search for a fragment's layers with the learned potential PET-MAD (117 atoms): 2,998 s on 16 vCPUs (AMD EPYC).", "anneals by molecular dynamics, and relaxations with a learned potential, and not DFT (113 atoms): 100 s on one shared H100.", "relaxations with a learned potential, and not DFT, 2 runs (113 to 119 atoms): 2 to 25 s each on one shared H100.", "rev-vdW-DF2 relaxation of a slab in our DFT code, 10 runs (113 to 119 atoms): 171 to 2,008 s each on 16 vCPUs (AMD EPYC, Intel Xeon).", "rev-vdW-DF2 single point on a slab in our DFT code, with a search for lower electronic states, 6 runs (113 to 119 atoms): 94 to 1,297 s each on 16 vCPUs (AMD EPYC, Intel Xeon).", "a search for a fragment's poses with the learned potential PET-MAD (119 atoms): 2,170 s on 16 vCPUs (Intel Xeon).", "r²SCAN+rVV10 single point on a slab in our DFT code, with a search for lower electronic states, 3 runs (113 to 119 atoms): 300 to 733 s each on 16 vCPUs (AMD EPYC, Intel Xeon).", "optB88-vdW single point on a slab in our DFT code, with a search for lower electronic states, 3 runs (113 to 119 atoms): 135 to 182 s each on 16 vCPUs (Intel Xeon).", "RPBE single point on a slab in our DFT code, with a search for lower electronic states, 3 runs (113 to 119 atoms): 60 to 103 s each on 16 vCPUs (AMD EPYC, Intel Xeon).", "rev-vdW-DF2 force constants of an adsorbate by finite differences in our DFT code (119 atoms): 1,104 s on 16 vCPUs (Intel Xeon)."]}